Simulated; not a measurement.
{"formula": "La2Au3Ga2", "space_group": "Cmcm", "property": "electric field gradients and quadrupole couplings", "method": {"name": "r²SCAN", "program": "dft", "known_error": "These runs use's own PAW data, which differ from the ground state's."}, "notes": ["The gradients are for atoms at rest. Vzz is the tensor's principal value of largest size. A coupling is the size of eQVzz/h, for the isotope's tabulated quadrupole moment Q (Stone, IAEA, INDC(NDS)-0833, 2021). A site's number counts its element's sites in the structure's order.", "Spin–orbit coupling is left out, which can move the gradients at and beside Au. In our tests it moved some heavy elements' by next to nothing, and Bi's in Bi₂Se₃ by over half."], "caution": "Some of these results are doubtful; see the notes after them.", "structure": {"cell": {"a": 4.324, "b": 20.191, "c": 7.29}, "sites": [["La", "4c", 0, 0.0587, 0.25], ["La", "4c", 0, 0.8417, 0.25], ["Au", "4c", 0, 0.2219, 0.25], ["Au", "8f", 0, 0.4355, 0.0557], ["Ga", "8f", 0, 0.3094, 0.5594]], "relaxed_in": "r²SCAN", "starting_structure": "a calculated one from the Alexandria database"}, "values": {"sites": {"La1": {"Vzz_1e21_V_per_m2": -3.08, "asymmetry": 0.83, "isotope": "139La", "quadrupole_coupling_size_MHz": 15.4, "highest_NQR_line_MHz": 3.05}, "La2": {"Vzz_1e21_V_per_m2": 8.64, "asymmetry": 0.85, "isotope": "139La", "quadrupole_coupling_size_MHz": 43.1, "highest_NQR_line_MHz": 8.5}, "Au1": {"Vzz_1e21_V_per_m2": -15.2, "asymmetry": 0.02, "Vzz_axis": "along a", "isotope": "197Au", "quadrupole_coupling_size_MHz": 201, "highest_NQR_line_MHz": 100}, "Au2": {"Vzz_1e21_V_per_m2": -33.5, "asymmetry": 0.84, "Vzz_axis": "along b", "isotope": "197Au", "quadrupole_coupling_size_MHz": 444, "highest_NQR_line_MHz": 247}, "Ga": {"Vzz_1e21_V_per_m2": 5.88, "asymmetry": 0.26, "isotope": "69Ga", "quadrupole_coupling_size_MHz": 24.3, "highest_NQR_line_MHz": 12.3}}}, "ground_state": {"method": "r²SCAN", "program": "dft", "energy_above_hull_meV_per_atom": 59, "magnetic_order": "none"}, "notes_on_the_results": {"notes": ["By Löwdin's projections in the DFT code, Au1's d orbitals hold 9.50 electrons, and dxy + dx²−y² − (dxz + dyz)/2 − dz² is +0.04, with z along the axis of Vzz; Au2's d orbitals hold 9.59 electrons, and dxy + dx²−y² − (dxz + dyz)/2 − dz² is +0.01, with z along the axis of Vzz. These counts move charge from anions to cations, so they compare only between sites with like neighbours, and to about 0.03 electron. A positive imbalance makes Vzz more positive, but uneven p orbitals, which aren't counted, often outweigh it.", "The gradient at Au1 and Au2 is less sure than the known error says. Those of linear gold(I) were 11 to 38% too small, and those of square-planar gold(III) up to 1.9 mm/s off, most of all where the measured one is near zero.", "At La1, La2 and Ga, a coarser mesh of k-points may change the gradient by up to a quarter, or by 0.04 × 10²¹ V/m² where it is small.", "Where the asymmetry is near 1, Vzz's sign and axis say little."]}, "run_times": {"this_property": ["r²SCAN single point with electric field gradients (14 atoms, 756 k-points): 3.3 min on 4 vCPUs (Intel Xeon).", "r²SCAN single point with electric field gradients on a coarser k-mesh as a check (14 atoms, 320 k-points): 1.8 min on 4 vCPUs (Intel Xeon).", "r²SCAN single point (14 atoms, 320 k-points): 23 s on 16 vCPUs (AMD EPYC).", "Together these used 26 vCPU-minutes."]}}